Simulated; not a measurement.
{"formula": "SrFe(PO4)F2", "space_group": "P2_1/c", "property": "magnetic ordering temperature, exchange couplings and magnons", "method": {"name": "r²SCAN+U (U = 2.5 eV on Fe) fit to collinear orders' energies, with a classical Monte Carlo", "program": "The DFT code and UppASD 6.0.2", "known_error": "On oxides and fluorides with a U it was mostly too low, and came within a quarter of the measured ordering temperature for 7 of 9 in our first test but only 1 of 11 in a second, where it gave 0.1 to 2 times the measured one, and it was far too high for a ferromagnetic iodide."}, "notes": ["The couplings are from the energies of collinear orders, with the relaxed crystal held. 14 runs were made, in cells of up to 72 atoms. The k-meshes have 12 to 20 points.", "The Curie–Weiss temperature is much rougher than an ordering temperature, and can have the wrong sign where couplings compete.", "A coupling's neighbours are the number of such pairs that an atom of its first site has, on average.", "With the same couplings, quantum spins S would have mean-field and Curie–Weiss temperatures (S + 1)/S times as large as these classical ones.", "With a U the couplings and magnons may still be too strong. Classical spins order too low, which can hide that in the temperature.", "An element's sites are numbered as they come in the structure.", "The remaining notes are on the crystal's structure and ground state.", "In our tests on oxides, the gap in r²SCAN with a U missed measured ones by 0.5 eV on average, and was about as often too wide as too narrow.", "r²SCAN+U can choose the wrong magnetic order, or give one to a crystal that really has none."], "caution": "Some of these results are doubtful; see the notes after them.", "structure": {"cell": {"a": 5.212, "b": 12.235, "c": 7.761, "beta": 117.8}, "sites": [["Sr", "4e", 0.1458, 0.2056, 0.6877], ["Fe", "2a", 0, 0, 0], ["Fe", "2d", 0.5, 0, 0.5], ["P", "4e", 0.3691, 0.6153, 0.3044], ["O", "4e", 0.2213, 0.6026, 0.4345], ["O", "4e", 0.2638, 0.7195, 0.1869], ["O", "4e", 0.2964, 0.1224, 0.0566], ["O", "4e", 0.3146, 0.5144, 0.1715], ["F", "4e", 0.1621, 0.5585, 0.7714], ["F", "4e", 0.3304, 0.1454, 0.4473]], "relaxed_in": "r²SCAN+U (U = 2.5 eV on Fe)", "starting_structure": "a measured one from the Crystallography Open Database"}, "values": {"neel_temperature_K": 17, "mean_field_temperature_K": 102, "curie_weiss_temperature_K": -122, "model_keeps_the_order": true, "magnon_bandwidth_meV": 12, "fastest_magnon_speed_km_per_s": 4.5, "mean_spins_with_what_they_induce_μB": {"Fe1": 5.0, "Fe2": 5.0}, "chief_couplings": [{"pair": "Fe1–Fe2", "distance_Å": 3.52, "neighbours": 2, "spins": "opposed", "J_meV": -12.6}, {"pair": "Fe1–Fe2", "distance_Å": 5.59, "neighbours": 2, "spins": "parallel", "J_meV": -1.2}, {"pair": "Fe1–Fe2", "distance_Å": 6.65, "neighbours": 2, "spins": "half opposed", "J_meV": -0.14}, {"pair": "Fe1–Fe1", "distance_Å": 5.21, "neighbours": 2, "spins": "opposed", "J_meV": -3.4}, {"pair": "Fe1–Fe1", "distance_Å": 7.05, "neighbours": 2, "spins": "parallel", "J_meV": -0.17}]}, "ground_state": {"method": "r²SCAN+U", "program": "dft", "energy_above_hull_meV_per_atom": 0, "magnetic_order": "antiferromagnetic"}, "notes_on_the_results": {"notes": ["They are fitted to E = −Σ J e·e over pairs of unit vectors, so a positive J favours parallel spins. There are 7 couplings, out to 7.0 Å, which take in those of longer bonds. Of the couplings, 2 are too small to tell from none, and taken as none. The fit has no separate term for one bond within that reach. The fit misses the energies by 0.04 meV per spin, where those energies span 29 meV per spin.", "All of one atom's couplings add up to: Fe1 +29.3, Fe2 +22.8 meV. In such a sum each counts as positive where it favours this order. In the model, parallel spins lie 29 meV per spin above this order, with the structure held.", "This order isn't quite stable in the model, but cooling it in UppASD finds nothing that is lower by a thousandth of its energy.", "In one direction its order has next to no stiffness, since its layers or chains are hardly coupled or since couplings cancel, and a lone layer or chain of such spins never quite orders. So the Monte Carlo's figure is only an estimate: the temperature at which the order spreads across the finite sample that was simulated, or across one of its layers. Whether and where the real crystal orders would depend on its anisotropy and on quantum fluctuations, which are left out.", "The magnons are from linear spin-wave theory without anisotropy. The lowest branch's long waves travel at up to 4.0 km/s. Another branch, with little or no gap, reaches 4.5 km/s, by the same theory in our own scripts. The second is taken as the magnons' speed."]}, "run_times": {"this_property": ["r²SCAN+U single point, 14 runs (spin-polarised): from 8 s (36 atoms, 20 k-points) to 50 s (72 atoms, 12 k-points) on 16 vCPUs (AMD EPYC), summing to 6.5 min.", "UppASD, classical Heisenberg Monte Carlo temperature scan with the model's ground state and spin waves (8 spins and 32 couplings per cell, supercells of some thousands of spins): 42 s on 16 vCPUs (AMD EPYC).", "Together these used 1.9 vCPU-hours."]}}